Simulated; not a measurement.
{"formula": "Li2GeVO5", "space_group": "P4/nmm", "property": "refractive index and optical absorption", "method": {"name": "r²SCAN+U by independent particles, moved to HSE06's gap, without excitons, local fields, phonons or spin–orbit coupling", "program": "dft", "known_error": "We have no test on magnets, and in our tests on 54 other crystals with direct gaps over 1.2 eV, it missed the refractive index measured below the gap by 3% on average."}, "notes": ["In a magnet one shift for all transitions is crude, and those within an ion's own shell, which colour many such crystals, are missing.", "The onsets share the error of HSE06's gap. In our tests on seven magnetic oxides of Ti or V, HSE06's gap was 0.9 to 2.2 eV wider than the measured one.", "The remaining notes are on the crystal's structure and ground state.", "r²SCAN+U can choose the wrong magnetic order, or give one to a crystal that really has none.", "A U can give moments to a compound with one d electron that really has none, as it does the metal SrVO₃, and VO₂, whose ions really pair."], "caution": "Some of these results are doubtful; see the notes after them.", "structure": {"origin_choice": 2, "cell": {"a": 6.508, "c": 4.511}, "sites": [["Li", "4d", 0, 0, 0], ["Ge", "2b", 0.75, 0.25, 0.5], ["V", "2c", 0.25, 0.25, 0.4046], ["O", "2c", 0.25, 0.25, 0.7672], ["O", "8i", 0.25, 0.5356, 0.2655]], "relaxed_in": "r²SCAN+U (U = 1 eV on V)", "starting_structure": "a calculated one from the Materials Project"}, "values": {"refractive_index_at_long_wavelengths": 1.83, "electronic_permittivity": 3.33, "refractive_index_at_589_nm": 1.85, "refractive_index_at_589_nm_by_polarisation": {"across c": 1.82, "along c": 1.93}, "birefringence_at_long_wavelengths": 0.107, "birefringence_at_589_nm": 0.112, "abbe_number": 42, "onset_of_direct_absorption_at_1_per_μm_eV": 4.09, "onset_above_band_gap_eV": 0.35, "onset_of_direct_absorption_at_10_per_μm_eV": 6.29, "direct_absorption_at_589_nm_per_μm": 0, "efficiency_of_an_ideal_solar_cell_0.5_μm_thick_by_direct_absorption_percent": 0.1}, "ground_state": {"method": "r²SCAN+U", "program": "dft", "energy_above_hull_meV_per_atom": 3, "magnetic_order": "antiferromagnetic", "kind_of_order_is_decided_in_this_method": false}, "notes_on_the_results": {"notes": ["Every transition is moved up by 1.67 eV, which makes the least direct gap 3.82 eV, as in HSE06. The band gap in HSE06 is 3.74 eV, and without phonons nothing is absorbed between the two.", "The transition across r²SCAN+U's least direct gap is forbidden or nearly so: its Kane energy 2|p|²/m is under 0.01 eV. No transition at that point up to 3.0 eV higher has a mean Kane energy of 1 eV.", "Some polarisation reaches 1 per μm at 3.92 eV, but from 4.80 to 5.32 eV none does, and only at 5.75 eV do they all. By axis, it is first reached at 4.06 eV across c and 5.75 eV along c. In between, the strongest absorption falls back to 0.00 per μm, at 4.34 eV.", "Up to 11 eV, the mean ε₂, smoothed, has a peak of 7.1 at 8.4 eV.", "The order of its spins splits polarisations that the given structure makes alike, so the spread of the onsets is unsure, and the birefringence may owe something to that order.", "A weaker band lies below the main absorption, and the onset at 1 per μm may be either's.", "The remaining notes are on the crystal's structure and ground state.", "The magnetic order is undecided, since the lowest states are too close to rank with confidence.", "The gap depends on the order: in r²SCAN+U and on the same k-points, another state, with a net moment of 1.0 μB per formula unit, has a gap that is 0.28 eV narrower."]}, "run_times": {"this_property": ["HSE06 single point with band energies (36 atoms, 45 k-points, bands at 7 k-points, spin-polarised): 68 s on 32 vCPUs (AMD EPYC).", "r²SCAN+U single point with independent-particle optics, 2 runs (36 atoms, 96 k-points, spin-polarised): 50 s (1 k-point for the optics, 68 empty bands) and 21 min (111 empty bands) on 16 vCPUs (AMD EPYC).", "Together these used 6.5 vCPU-hours."]}}